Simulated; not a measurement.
{"formula": "MgBe2S3", "space_group": "Cc", "property": "point defect", "of": {"defect": "Ni on Mg's site"}, "method": {"name": "r²SCAN supercell at one k-point, searched from several starting structures in PBEsol, corrected for its size, and set against HSE06's band edges", "program": "VASP 6.6.1, with our DFT code for the band edges and the permittivity, and pydefect 0.10.1 for the correction", "known_error": "Twenty-nine levels of Ti to Cu, nearly all in tetrahedral semiconductors, were 0.2 eV from measured ones on average, but both in gaps of over 3.5 eV were 0.8 too high; formation energies were 0.5 eV off for Schottky and Frenkel pairs, nearly all in halides, and a like calculation of neutral oxygen vacancies was 0.8 eV off."}, "notes": ["Charges from +2 to −2 were calculated, in a supercell of 48 atoms whose images lie 9.5 Å apart. There, at one mean-value k-point, away from Γ, VASP relaxed 23 defect structures with PBEsol, and then, with r²SCAN, the best at each charge that the defect held. A relaxation stops, often at its first step in the second functional, once it is predicted to gain under 4 meV more in the first or 8 meV in the second, and that gain is counted. One that runs out of steps may have up to 50 meV left. The size correction (after Kumagai and Oba) uses a static permittivity of 7.2 to 7.5 by axis.", "Where Ni has a partly filled d or f shell, its levels are less sure, since r²SCAN misplaces such a shell.", "An electron that might trap itself beside it wasn't sought. Only the nearest neighbours are listed, so longer bonds may be left out. HSE06 often makes so wide a gap too narrow, by a few tenths of an eV or, in the widest, by over 2 eV, so levels may lie further from one edge or both than is given, and one just inside the true gap may be missed. The edges' error also passes into the formation energies of charged states, and of those with a shallow or localised carrier.", "The remaining notes are on the crystal's structure and ground state.", "The gap in r²SCAN is typically 20 to 30% too narrow, by our tests."], "caution": "Some of these results are doubtful; see the notes after them.", "values": {"host_band_gap_eV": 4.12, "stable_charges": [1, 0, -1], "transition_levels": [{"charges": "+1/0", "above_valence_band_eV": 0.58, "below_conduction_band_eV": 3.54}, {"charges": "0/-1", "above_valence_band_eV": 2.75, "below_conduction_band_eV": 1.37}], "formation_energy_with_fermi_level_at_valence_band_top_eV": {"+2": 0.03, "+1": -0.4, "0": 0.18, "-1": 2.93, "-2": 7.37}, "formation_energy_with_fermi_level_in_mid_gap_eV": 0.18, "growth_for_these_energies": {"favours_the_defect": "most", "chemical_potentials_from_elements_at_0_K_eV": {"Ni": -0.21, "Mg": -2.6}, "in_equilibrium_with": ["the phases into which the crystal would decompose, in its place", "solid MgS from the Materials Project", "solid NiS"]}, "unpaired_electrons": {"+1": 3, "0": 2, "-1": 1}, "capture_of_a_carrier": {"charge_before": -1, "captures": "hole", "zero_phonon_line_eV": 2.74, "relaxation_energy_eV": 0.31, "mean_phonon_energy_meV": 56, "huang_rhys_factor": 5.5, "classical_barrier_to_nonradiative_capture_eV": 4.79, "emission_peak_if_radiative_eV": 2.44, "emission_width_at_300_K_eV": 0.35}}, "structure": {"cell": {"a": 6.264, "b": 10.977, "c": 6.203, "beta": 108.31}, "sites": [["Mg", "4a", 0, 0.0883, 0], ["Be", "4a", 0.0028, 0.4168, 0.994], ["Be", "4a", 0.4956, 0.243, 0.9931], ["S", "4a", 0.3538, 0.3978, 0.0944], ["S", "4a", 0.3583, 0.2302, 0.627], ["S", "4a", 0.4072, 0.0803, 0.1303]], "relaxed_in": "r²SCAN", "starting_structure": "a calculated one from the Alexandria database"}, "ground_state": {"method": "r²SCAN", "program": "our DFT code", "energy_above_hull_meV_per_atom": 66, "magnetic_order": "none"}, "notes_on_the_results": {"notes": ["Aligned by the mean electrostatic potential, HSE06's valence-band top lies 0.44 eV below r²SCAN's, and its conduction-band bottom 0.06 eV above r²SCAN's, whose gap is 3.61 eV with the supercell's settings. Unless it is said below, a deep level stays put while those edges move, so its depth changes by that edge's shift.", "At a charge of 0, with two unpaired electrons and 82% of the atoms' spin on one Ni, it has 4 S at 2.30 to 2.34 Å, where Mg had 4 S at 2.40 to 2.43 Å. At a charge of −1, with one unpaired electron and 91% of the atoms' spin on one Ni, it has 4 S at 2.29 to 2.34 Å, where Mg had 4 S at 2.40 to 2.43 Å. At a charge of +1, with three unpaired electrons and 63% of the atoms' spin on one Ni, it has 4 S at 2.23 to 2.28 Å, where Mg had 4 S at 2.40 to 2.43 Å.", "These energies put the crystal 66 meV per atom above its competing phases of other formulas, so it is taken as level with them, which narrows the chemical potentials' range or fixes them.", "At a charge of −1 the defect can capture a hole from the valence-band top, which frees 2.74 eV. The atoms then move, by 1.3 amu^½ Å in mass-weighted distance, and give 0.31 eV to phonons, so the emission peaks at 2.44 eV. Of that relaxation, 0.17 eV is the correction for the cell's size, mostly for the ions' polarisation beyond it. The motion and its forces are only those within the cell. By the forces that set off that motion, the phonons' mean energy is 56 meV, and so the Huang–Rhys factor is 5.5. That makes the band 0.31 eV wide at half its height in the cold, and 0.35 eV at 300 K. The two states' parabolas cross 4.8 eV up, which is the classical barrier to capture without light. Any error in HSE06's gap passes into these energies. Stiff modes rule the phonons' mean energy, so the Huang–Rhys factor is a lower bound. This isn't the light of a transition within Ni's own d or f shells, which wasn't calculated. In our tests in GaN, this method's emission peaks were 0.15 to 0.9 eV too low.", "With the Fermi level less than 0.40 eV above the valence-band top, or less than 1.19 eV below the conduction-band bottom, its energy is below zero, so it would form until it had pushed the Fermi level back. No growth is in equilibrium with so unstable a crystal. Its own atoms' chemical potentials are on average 0.07 eV higher than those that are used, and one element's may be many times that, which would shift the formation energies, but not the levels."]}, "run_times": {"this_property": ["Our DFT code, r²SCAN single point (12 atoms, 60 k-points): 6 s on 4 vCPUs (AMD EPYC).", "Our DFT code, HSE06 single point with band energies (12 atoms, 3×3×3 k-mesh, bands at 2 k-points): 29 s on 16 vCPUs (AMD EPYC).", "Our DFT code, r²SCAN single point with band energies (12 atoms, 108 k-points, bands at 4 k-points): 7 s on 16 vCPUs (Intel Xeon).", "Our DFT code, r²SCAN DFPT Γ-point phonons, permittivity and Born charges with their ground state (12 atoms, 60 k-points, further k-points of its own for the field's response): 31 s on 16 vCPUs (Intel Xeon).", "pydefect, finite-size charge corrections, 24 runs: 2 to 3 s each on 4 vCPUs, summing to 49 s.", "Its runs, timed or not, include those on the perfect crystal, and any on an element, but not those behind its hull of competing phases."]}}